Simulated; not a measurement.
{"subject": "Diffusion of one Ru adatom on Re(0001)", "series": ["Adatoms on Re(0001), in which the adatom changes", "Ru adatoms on metals' close-packed faces, in which the substrate's metal changes"], "substrate": "The cell has Re₆₄ and one adatom, in 11.01 × 11.01 Å at 60°, and is 22.2 Å high. It was cut from the hcp crystal (a = 2.752 Å in r²SCAN+rVV10, and r²SCAN+rVV10's c/a of 1.618), with close-packed rows along x, and its lowest 32 atoms are held. The clean slab was relaxed in each semilocal method, also from one random shake, which found nothing lower by over 0.02 eV. No other reconstruction was tried, whatever the real face does.", "method": {"r²SCAN+rVV10": "Plane-wave PAW in the DFT code, with a cutoff of 450 eV (the middle of a smooth one), 3 × 3 k-points centred on Γ, Gaussian smearing of 0.15 eV extrapolated to zero, and a dipole correction. Spin is collinear, with a free moment. Each site and saddle is converged to 0.03 eV/Å on DFT's own forces, and each saddle's DFT curvature along its path is negative or nearly zero, unless a doubt says otherwise. Forces had an SCF tolerance of 1e-6 eV an atom, which is looser than the default. Each energy had the default, and the program's search for lower electronic states.", "PBEsol": "Converged in the same way at its own lattice constant (-0.0%), with a cutoff of 420 eV. Its points began at r²SCAN+rVV10's, and it had no search of its own for other sites or paths.", "RPBE": "Converged in the same way at its own lattice constant (+1.2%), with a cutoff of 420 eV. Its points began at r²SCAN+rVV10's, and it had no search of its own for other sites or paths.", "search": "The learned potential PET-MAD-S v1.6.0 and then PET-OMAD-S v1.0.0, corrected to this case's 15 r²SCAN+rVV10 points, proposed the structures. From 6 unlike places it found 2 sites and traced 2 paths between sites, and 1 exchange with one surface atom, of which DFT followed the lowest if it came within about 0.6 eV of the hops. Every energy here is DFT's, but which sites a saddle joins, and the stability of each point in other directions, rest on that corrected potential. An exchange that DFT didn't follow can still end far below the adatom's lowest site.", "left_out": "The energies have no zero-point or thermal part, and no spin–orbit coupling. The cell is neutral, and the surface has no defects but those named."}, "known_errors": ["Against 87 measured barriers on flat faces, mostly of metals, r²SCAN+rVV10's median error is 26% (0.08 eV), more often too high than too low, which misses our mark of 20%. Between cases that share an adatom or a substrate and differ by over 0.1 eV, it has the right order in 169 of 186 pairs, with a mean error of 47% of the mean difference. The measurements have errors too, and those of different laboratories sometimes differ severalfold. On the 67 that all three have, the median errors are 25% in r²SCAN+rVV10, 26% in PBEsol and 19% in RPBE.", "Against 26 measured adsorption energies of metal atoms, nearly all on metals, r²SCAN+rVV10's median error is 26% (0.53 eV; always guessing the measured median gives 15%), and it binds too strongly in 21. That misses our mark of 10%.", "A harder search from other starts, begun on another potential, was made for 24 random cases of this sort. It changed none of 31 barriers by over 0.03 eV, and 2 more had a value in only one of the searches. Rearranged structures are only met by chance, and it met one over 0.1 eV below the usual search's lowest in 1 of those cases. In one its lowest site was 1.6 eV (20%) higher.", "In 15 random cases on flat metals, two more layers with a finer k-mesh and more vacuum changed barriers by a mean of 0.01 eV (2% of their mean size) and at most 0.03 eV, and adsorption energies by a mean of 0.04 eV (1% or less of their mean size) and at most 0.14 eV. In 1 case the larger cell gave no barrier. In one more the two cells' lowest sites were unlike structures, 2.8 eV apart.", "In 11 random cases on flat metals, a wider cell changed barriers by a mean of 0.01 eV (3% of their mean size) and at most 0.07 eV, and adsorption energies by a mean of 0.04 eV (1% of their mean size) and at most 0.11 eV. In one more the two cells' lowest sites were unlike structures, 1.1 eV apart."], "meanings": "An adsorption energy is from the clean slab and the free atom, and is negative where the atom binds. A barrier for hopping is the highest saddle on the lowest route that was found from the adatom's lowest site to a copy of it, less that site's energy. A structure counts as rearranged, and not as a site, if an atom of the slab has left its place, or if the adatom lies over 2 Å below where it would touch the slab from above (by covalent radii).", "energies_eV": {"barrier for hopping, in the easiest direction": {"r²SCAN+rVV10": 0.512, "PBEsol": 0.562, "RPBE": 0.532}, "adsorption energy": {"r²SCAN+rVV10": -5.625, "PBEsol": -6.589, "RPBE": -5.161}}, "agreement_between_methods": ["The barrier for hopping spans 0.050 eV among these 3 methods, or 9% of their mean size.", "The adsorption energy spans 1.428 eV among these 3 methods, or 25% of their mean size.", "They agree on the sign of each energy that more than one of them gives."], "rates_per_second": {"about": "At 25, 100, 250 and 400 °C, for crossing one copy of that saddle from the site that its barrier counts from, by transition-state theory with no tunnelling or recrossing. Every method takes r²SCAN+rVV10's prefactors, which treat the adatom alone, on a held slab, as a quantum harmonic oscillator. The prefactors haven't been checked against measurements, and an error of 0.1 eV in a barrier changes a rate 49-fold at 25 °C and 5.6-fold at 400 °C.", "hopping, in the easiest direction": {"prefactor": "4.6e12, 4.6e12, 4.5e12, 4.5e12 (from vibrations of 3.6, 3.6 and 7.4 THz at the site, and 3.9 and 5.6 THz across the saddle)", "r²SCAN+rVV10": "1.0e4, 5.6e5, 5.3e7, 6.6e8", "PBEsol": "1.5e3, 1.2e5, 1.7e7, 2.8e8", "RPBE": "4.7e3, 3.0e5, 3.4e7, 4.7e8", "fastest_over_slowest": "7, 4.7, 3, 2.4"}}, "routes_in_r²SCAN+rVV10": {"barrier for hopping, in the easiest direction": "Routes of this height span the whole plane. On the corrected potential one of them has 2 moves, of 1.6 and 1.6 Å, and advances by (1.4, -2.4) Å."}, "sites_and_saddles_in_r²SCAN+rVV10": {"lowest site": {"place": "an hcp hollow (above an atom of the second layer)", "nearest_neighbours_A": "3 Re at 2.41", "height_over_the_clean_slab's_outermost_atom_A": 1.84, "most_displaced_atom_of_the_slab": "Re, by 0.12 Å", "adatom's_Bader_charge_e": -0.32, "adatom's_Hirshfeld_moment_muB": 0.0, "change_in_the_work_function_eV": -0.43, "atoms_around_the_adatom_A": "Ru 0.00 0.00 0.00; Re -1.44 -0.83 -1.74; Re 1.44 -0.83 -1.74; Re 0.00 1.66 -1.74; Re -2.75 1.59 -1.85; Re 0.00 -3.17 -1.85; Re 2.75 1.59 -1.85; Re 0.00 0.00 -3.85"}, "saddle of the hop": {"energy_over_the_lowest_site_eV": 0.512, "place": "0.3 Å from a bridge", "nearest_neighbours_A": "2 Re at 2.38, 1 Re at 2.74", "height_over_the_clean_slab's_outermost_atom_A": 1.89, "most_displaced_atom_of_the_slab": "Re, by 0.15 Å", "adatom's_Bader_charge_e": -0.27, "adatom's_Hirshfeld_moment_muB": 1.24, "cell's_moment_muB": 1.91, "change_in_the_work_function_eV": -0.44, "adatom's_rough_share_of_the_motion_along_the_path": 0.91, "atoms_around_the_adatom_A": "Ru 0.00 0.00 0.00; Re 0.51 -1.45 -1.81; Re -1.00 1.17 -1.82; Re 1.81 1.04 -1.78; Re -2.28 -1.32 -1.85; Re 3.23 -1.32 -1.90; Re 0.47 3.46 -1.90; Re -0.91 -0.53 -3.91"}, "other site 1": {"energy_over_the_lowest_site_eV": 0.455, "place": "an fcc hollow (above no atom of the second layer)", "nearest_neighbours_A": "1 Re at 2.45, 2 Re at 2.46", "height_over_the_clean_slab's_outermost_atom_A": 1.92, "most_displaced_atom_of_the_slab": "Re, by 0.12 Å", "adatom's_Bader_charge_e": -0.27, "adatom's_Hirshfeld_moment_muB": 1.25, "cell's_moment_muB": 1.77, "change_in_the_work_function_eV": -0.46, "atoms_around_the_adatom_A": "Ru 0.00 0.00 0.00; Re 1.43 0.83 -1.81; Re 0.00 -1.66 -1.81; Re -1.44 0.82 -1.81; Re 2.75 -1.60 -1.92; Re 0.00 3.18 -1.92; Re -2.76 -1.60 -1.92"}}, "clean_surface": {"work_function_eV": {"r²SCAN+rVV10": 5.11, "PBEsol": 5.07, "RPBE": 4.8}, "top_layer's_d_band_centre_from_the_Fermi_level_eV": {"r²SCAN+rVV10": {"Re": -0.39}}}, "free_atom": {"moment_muB": {"r²SCAN+rVV10": 4.0, "PBEsol": 4.0, "RPBE": 4.0}}, "run_times": ["r²SCAN+rVV10 relaxation of a bulk metal in the DFT code (2 atoms): 15 s on 8 vCPUs (AMD EPYC).", "r²SCAN+rVV10 relaxation of a clean slab (64 atoms): 492 s on 16 vCPUs (AMD EPYC).", "search for sites and paths on the learned potential PET-MAD-S v1.6.0 (65 atoms): 309 s on 8 vCPUs (AMD EPYC).", "r²SCAN+rVV10 single points that steer the search in the DFT code, 3 runs (65 atoms): 85 to 522 s each on 16 vCPUs (AMD EPYC, Intel Xeon).", "search for sites and paths on the learned potential PET-OMAD-S v1.0.0, corrected to the DFT points so far, 4 runs (65 atoms): 83 to 152 s each on 8 vCPUs (AMD EPYC, Intel Xeon).", "r²SCAN+rVV10 points that settle a minimum, and its search for lower states, in the DFT code, 2 runs (65 atoms): 390 to 421 s each on 16 vCPUs (AMD EPYC).", "r²SCAN+rVV10 points that settle a saddle, and its search for lower states, in the DFT code (65 atoms): 931 s on 16 vCPUs (AMD EPYC).", "r²SCAN+rVV10 single point of a clean slab, with the search for lower states, in the DFT code (64 atoms): 367 s on 16 vCPUs (AMD EPYC).", "r²SCAN+rVV10 states of a free atom in the DFT code (1 atoms): 40 s on 8 vCPUs (AMD EPYC).", "r²SCAN+rVV10 single points for the adatom's vibrations in the DFT code, 2 runs (65 atoms): 298 to 939 s each on 16 vCPUs (AMD EPYC, Intel Xeon).", "PBEsol relaxation of a bulk metal in the DFT code (2 atoms): 9 s on 8 vCPUs (AMD EPYC).", "PBEsol relaxation of a clean slab, 2 runs (64 atoms): 19 to 189 s each on 16 vCPUs (AMD EPYC).", "PBEsol single point of a clean slab, with the search for lower states, in the DFT code (64 atoms): 184 s on 16 vCPUs (AMD EPYC).", "PBEsol states of a free atom in the DFT code (1 atoms): 14 s on 8 vCPUs (AMD EPYC).", "PBEsol points that settle a minimum, and its search for lower states, in the DFT code (65 atoms): 365 s on 16 vCPUs (AMD EPYC).", "PBEsol points that settle a saddle, and its search for lower states, in the DFT code (65 atoms): 676 s on 16 vCPUs (AMD EPYC).", "RPBE relaxation of a bulk metal in the DFT code (2 atoms): 8 s on 8 vCPUs (AMD EPYC).", "RPBE relaxation of a clean slab, 2 runs (64 atoms): 14 to 177 s each on 16 vCPUs (AMD EPYC).", "RPBE single point of a clean slab, with the search for lower states, in the DFT code (64 atoms): 188 s on 16 vCPUs (AMD EPYC).", "RPBE states of a free atom in the DFT code (1 atoms): 16 s on 8 vCPUs (AMD EPYC).", "RPBE points that settle a minimum, and its search for lower states, in the DFT code (65 atoms): 218 s on 16 vCPUs (AMD EPYC).", "RPBE points that settle a saddle, and its search for lower states, in the DFT code (65 atoms): 628 s on 16 vCPUs (Intel Xeon)."]}